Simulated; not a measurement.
{"formula": "MnCoRuSn", "space_group": "F-43m", "property": "Bader charges", "method": {"name": "r²SCAN, with Bader's analysis of the density", "program": "our DFT code", "known_error": "In our tests on over 100 crystals, our DFT code's and VASP's mean charges of an element differed by 0.01 e in the median, and by about 0.3 e at most, in perchlorates, where our DFT code's match a calculation with all the electrons."}, "notes": ["A Bader charge is not an oxidation state: in a salt it's usually smaller, and in an alloy it also counts how the atoms share the space.", "Our own script averages the atoms' charges, and gives any maximum of the density on a bond between two like atoms of a non-metal or metalloid to those atoms.", "Electrons between the atoms, as in an electride, count as an atom's unless the density has a maximum there.", "The values leave out spin–orbit coupling.", "The remaining notes are on the crystal's structure and ground state.", "r²SCAN puts the magnetic metals Cr, Fe and Co too low in energy beside many of their compounds, so one that has been made can seem unstable, most of all where that element is among its competing phases.", "r²SCAN can give a metal moments that are too large, or that the real one lacks, and can choose the wrong order."], "caution": "The crystal's structure or ground state is in some doubt; see the notes after the results.", "structure": {"cell": {"a": 6.145}, "sites": [["Mn", "4a", 0, 0, 0], ["Co", "4c", 0.25, 0.25, 0.25], ["Ru", "4d", 0.75, 0.75, 0.75], ["Sn", "4b", 0.5, 0.5, 0.5]], "relaxed_in": "r²SCAN", "starting_structure": "a calculated one from the Open Quantum Materials Database"}, "values": {"mean_charges_e": {"Mn": 0.69, "Co": -0.14, "Ru": -0.92, "Sn": 0.37}, "mean_basin_volumes_Å3": {"Mn": 11.0, "Co": 12.8, "Ru": 18.1, "Sn": 16.0}}, "ground_state": {"method": "r²SCAN", "program": "our DFT code", "energy_above_hull_meV_per_atom": 39, "magnetic_order": "antiferromagnetic"}, "notes_on_the_results": {"notes": ["The remaining notes are on the crystal's structure and ground state.", "In its magnetic order, a distortion shifts atoms by up to 0.04 Å, which is averaged out in the structure that is given."]}, "run_times": {"this_property": ["Our DFT code, r²SCAN single point with Bader charges (8 atoms, 864 k-points, spin-polarised): 54 s on 16 vCPUs (AMD EPYC)."]}}